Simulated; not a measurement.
{"formula": "C28H18N6O10Zn2", "space_group": "P-1", "property": "Bader charges", "method": {"name": "r²SCAN+rVV10, with Bader's analysis of the density", "program": "our DFT code", "known_error": "In our tests on over 100 crystals, our DFT code's and VASP's mean charges of an element differed by 0.01 e in the median, and by about 0.3 e at most, in perchlorates, where our DFT code's match a calculation with all the electrons."}, "notes": ["Sites are numbered by element in the order of the structure's list, and are given only where an element's atoms differ by 0.05 e or more.", "A Bader charge is not an oxidation state: in a salt it's usually smaller, and in an alloy it also counts how the atoms share the space.", "Our own script averages the atoms' charges, and gives any maximum of the density on a bond between two like atoms of a non-metal or metalloid to those atoms.", "The remaining notes are on the crystal's structure and ground state.", "The gap in r²SCAN+rVV10 is typically 20 to 30% too narrow, by our tests."], "structure": {"cell": {"a": 7.357, "b": 9.666, "c": 10.228, "alpha": 93.74, "beta": 110.16, "gamma": 109.75}, "sites": [["Zn", "2i", 0.2459, 0.0434, 0.4441], ["C", "2i", 0.0186, 0.3659, 0.4578], ["C", "2i", 0.021, 0.2312, 0.7841], ["C", "2i", 0.041, 0.8412, 0.0344], ["C", "2i", 0.058, 0.2297, 0.4172], ["C", "2i", 0.162, 0.6397, 0.5213], ["C", "2i", 0.1766, 0.5051, 0.4784], ["C", "2i", 0.2172, 0.4205, 0.0108], ["C", "2i", 0.2394, 0.5446, 0.9484], ["C", "2i", 0.3269, 0.4314, 0.1549], ["C", "2i", 0.338, 0.7867, 0.5428], ["C", "2i", 0.3787, 0.6856, 0.0327], ["C", "2i", 0.4602, 0.5733, 0.2367], ["C", "2i", 0.4726, 0.0524, 0.9526], ["C", "2i", 0.4885, 0.7008, 0.1779], ["O", "2i", 0.046, 0.1952, 0.2955], ["O", "2i", 0.1236, 0.1648, 0.5196], ["O", "2i", 0.3173, 0.9077, 0.5745], ["O", "2i", 0.3937, 0.8008, 0.9642], ["O", "2i", 0.5021, 0.2202, 0.4723], ["N", "2i", 0.0747, 0.2775, 0.9245], ["N", "2i", 0.1197, 0.9068, 0.2571], ["N", "2i", 0.16, 0.9538, 0.1426], ["H", "2i", 0.0328, 0.8371, 0.9266], ["H", "2i", 0.0903, 0.2947, 0.7188], ["H", "2i", 0.1492, 0.5364, 0.837], ["H", "2i", 0.3152, 0.5103, 0.4604], ["H", "2i", 0.308, 0.3324, 0.2011], ["H", "2i", 0.3078, 0.037, 0.9224], ["H", "2i", 0.4036, 0.1909, 0.7548], ["H", "2i", 0.4525, 0.4125, 0.6507], ["H", "2i", 0.4991, 0.9677, 0.1435]], "relaxed_in": "r²SCAN+rVV10", "starting_structure": "a measured one from the Crystallography Open Database"}, "values": {"mean_charges_e": {"Zn": 1.38, "C": 0.49, "O": -1.24, "N": -1.0, "H": 0.1}, "charges_of_unlike_sites_e": {"C1": -0.03, "C2": 1.08, "C3": 1.05, "C4": 1.76, "C5": -0.02, "C6": -0.02, "C7": 0.32, "C8": 0.02, "C9": 0.0, "C10": 1.73, "C11": 0.55, "C12": -0.02, "C13": 0.49, "C14": -0.03, "O1": -1.25, "O2": -1.25, "O3": -1.27, "O4": -1.16, "O5": -1.25, "N1": -1.39, "N2": -0.86, "N3": -0.74, "H1": 0.22, "H2": 0.18, "H3": 0.08, "H4": 0.09, "H5": 0.1, "H6": 0.04, "H7": 0.08, "H8": 0.07, "H9": 0.08}, "mean_basin_volumes_Å3": {"Zn": 10.5, "C": 9.2, "O": 15.9, "N": 13.3, "H": 5.8}}, "ground_state": {"method": "r²SCAN+rVV10", "program": "our DFT code", "energy_above_hull_meV_per_atom": 250, "magnetic_order": "none"}, "run_times": {"this_property": ["Our DFT code, r²SCAN+rVV10 single point with Bader charges (64 atoms, 72 k-points): 49 s on 16 vCPUs (AMD EPYC)."]}}